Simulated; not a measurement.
{"formula": "SrPb5Te6", "space_group": "C2/m", "property": "Bader charges", "method": {"name": "r²SCAN+rVV10, with Bader's analysis of the density", "program": "our DFT code", "known_error": "In our tests on over 100 crystals, our DFT code's and VASP's mean charges of an element differed by 0.01 e in the median, and by about 0.3 e at most, in perchlorates, where our DFT code's match a calculation with all the electrons."}, "notes": ["A Bader charge is not an oxidation state: in a salt it's usually smaller, and in an alloy it also counts how the atoms share the space.", "Our own script averages the atoms' charges, and gives any maximum of the density on a bond between two like atoms of a non-metal or metalloid to those atoms.", "The values leave out spin–orbit coupling.", "The remaining notes are on the crystal's structure and ground state.", "Without spin–orbit coupling, the gap in r²SCAN+rVV10 of a compound of Pb, Bi or Po can be far wider than the real one, as it is in PbTe and Bi₂Te₃.", "With spin–orbit coupling a gap in r²SCAN+rVV10 is usually too narrow, so it needn't be nearer the real one than the gap without."], "structure": {"cell": {"a": 7.994, "b": 13.847, "c": 7.99, "beta": 109.46}, "sites": [["Sr", "2a", 0, 0, 0], ["Pb", "2d", 0, 0.5, 0.5], ["Pb", "4g", 0, 0.3333, 0], ["Pb", "4h", 0, 0.1658, 0.5], ["Te", "4i", 0.2538, 0, 0.7493], ["Te", "8j", 0.2473, 0.3313, 0.7477]], "relaxed_in": "r²SCAN+rVV10", "starting_structure": "a calculated one from the Alexandria database"}, "values": {"mean_charges_e": {"Sr": 1.46, "Pb": 0.78, "Te": -0.9}, "mean_basin_volumes_Å3": {"Sr": 20.5, "Pb": 27.8, "Te": 42.9}}, "ground_state": {"method": "r²SCAN+rVV10", "program": "our DFT code", "energy_above_hull_meV_per_atom": 11, "magnetic_order": "none"}, "run_times": {"this_property": ["Our DFT code, r²SCAN+rVV10 single point with Bader charges (12 atoms, 96 k-points): 23 s on 16 vCPUs (Intel Xeon)."]}}